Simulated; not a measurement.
{"formula": "Ni6SnSb", "space_group": "Pmm2", "property": "plasma frequency and Fermi velocity", "method": {"name": "r²SCAN", "program": "The DFT code and BoltzTraP2 26.3.1", "known_error": "In our tests on 28 metals, its plasma frequencies missed the measured ones by 13% in the median and were mostly too high, most of all in the magnets Fe and FeSn, at 1.7 and 2.6 times the measured."}, "notes": ["BoltzTraP2 interpolated the bands from 330 irreducible k-points. The sums over the Fermi surface are at 300 K, without spin–orbit coupling. The plasma frequency is Drude's, unscreened. All electrons are taken to have one mean free path λ, which isn't calculated. Correlations that make electrons heavier are left out."], "values": {"plasma_frequency_eV": 4.65, "rms_fermi_velocity_1e5_m_per_s": 4.07, "resistivity_times_mean_free_path_1e-16_ohm_m2": 9.66, "lowest_plasma_frequency_eV": 3.79, "highest_plasma_frequency_eV": 5.29, "resistivity_times_mean_free_path_along_best_axis_1e-16_ohm_m2": 7.44, "resistivity_times_mean_free_path_along_worst_axis_1e-16_ohm_m2": 14.9}, "structure": {"cell": {"a": 4.238, "b": 5.272, "c": 4.484}, "sites": [["Ni", "1a", 0, 0, 0], ["Ni", "1d", 0.5, 0.5, 0.3822], ["Ni", "2g", 0, 0.2482, 0.5165], ["Ni", "2h", 0.5, 0.2468, 0.8611], ["Sn", "1b", 0, 0.5, 0.0127], ["Sb", "1c", 0.5, 0, 0.3643]], "relaxed_in": "r²SCAN", "starting_structure": "a calculated one from the Materials Project"}, "ground_state": {"method": "r²SCAN", "program": "dft", "energy_above_hull_meV_per_atom": 17, "magnetic_order": "none"}, "notes_on_the_results": {"notes": ["The plasma frequency is 5.29 eV along a, 4.75 along c and 3.79 along b, with a root mean square of 4.65. On their own k-mesh, these sums have 0.63 states per eV and atom at the Fermi level.", "The resistivity times λ is 7.44 × 10⁻¹⁶ Ω m² along a, 9.16 along c and 14.9 along b, with a harmonic mean of 9.66."]}, "run_times": {"this_property": ["r²SCAN single point with band energies (8 atoms, 480 k-points, bands at 140 k-points): 36 s on 4 vCPUs (AMD EPYC).", "r²SCAN single point with band energies, 2 runs (8 atoms, 480 k-points): 14 s (bands at 330 k-points) and 17 s (bands at 320 k-points) on 16 vCPUs (AMD EPYC).", "BoltzTraP2, band interpolation and Boltzmann transport, 2 runs (8 atoms, 8 bands): 6 s (140 irreducible k-points) and 6 s (330 irreducible k-points) on 4 vCPUs (AMD EPYC).", "Together these used 11 vCPU-minutes."]}}